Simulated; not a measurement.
{"formula": "Ba(BF4)(PF6)", "space_group": "P-62m", "property": "surface energy and band edges", "of": {"face": "(1 0 -1 1)", "terminations": ["F (out of 4 F), with F at 0.49 Å, F (out of FP) at 0.65 Å, F (out of BF2) at 0.88 Å, P (out of FP) at 1.26 Å, half a plane of F at 1.90 Å and F at 2.05 Å beneath it as cut", "half a plane of F, with F at 0.30 Å, F at 0.49 Å, F (out of FP) at 0.65 Å, BF (out of BF2) at 0.91 Å, P (out of FP) at 1.26 Å, F at 1.59 Å, 3 F (out of 4 F) at 1.89 Å and F at 2.05 Å beneath it as cut"]}, "method": {"name": "r²SCAN on a slab", "program": "dft"}, "notes": ["The cut isn't flat, but goes round some atoms.", "The cut breaks 8.8 Ba–F (2.59 to 2.76 Å) bonds per nm², for the two new faces together.", "The slab's two sides differ, so its energy and stress are their means, and any pair of numbers is in the order of the terminations.", "The slab is bare and stoichiometric. A learned potential (PET-OMat) chose its cut.", "The remaining notes are on the crystal's structure and ground state.", "The gap of a halide in r²SCAN is typically 25 to 35% too narrow, by our tests."], "caution": "Some of these results are doubtful; see the notes after them.", "structure": {"cell": {"a": 10.407, "c": 6.171}, "sites": [["Ba", "1a", 0, 0, 0], ["Ba", "2d", "1/3", "2/3", 0.5], ["B", "3g", 0.2486, 0, 0.5], ["P", "3f", 0.5623, 0, 0], ["F", "3f", 0.4098, 0, 0], ["F", "3f", 0.7174, 0, 0], ["F", "6i", 0.1717, 0, 0.3148], ["F", "6k", 0.1264, 0.39, 0.5], ["F", "12l", 0.1276, 0.6276, 0.1861]], "relaxed_in": "r²SCAN", "starting_structure": "a calculated one from the Materials Project", "slab": {"atoms": 117, "thickness_A": 15.3, "surface_cell": {"a": 10.41, "b": 12.1, "gamma": 64.5}}}, "values": {"mean_surface_energy_J_per_m2": null, "ionisation_energy_eV": null, "electron_affinity_eV": null}, "ground_state": {"method": "r²SCAN", "program": "dft", "energy_above_hull_meV_per_atom": 0, "magnetic_order": "none"}, "notes_on_the_results": {"notes": ["As cut, the slab has an electric field inside, from a polar cut or from charge that passes between its sides, and it wasn't relaxed. Another termination of this face needn't have one. Such a field tilts a slab's levels, and makes its energy depend on its thickness. So its figures are unreliable, and none is given as a value."], "on_the_method": {"known_error": "None applies, since it gives no value."}}, "run_times": {"this_property": ["The learned potential PET-OMat, first guess at the structure, which DFT may not use (39 atoms): 18 s on 4 vCPUs (Intel Xeon).", "The learned potential PET-OMat, screening and relaxations of candidate slabs, 5 runs: from 4.3 min (at most 128 atoms, 1 face) to 16 min (at most 200 atoms, 4 faces) on 16 vCPUs (AMD EPYC), summing to 45 min.", "r²SCAN single point, 10 runs: from 40 s (39 atoms, 396 k-points) to 2.0 min (117 atoms, 36 k-points, cell with vacuum) on 16 vCPUs (AMD EPYC), summing to 11 min.", "r²SCAN single point, 5 runs: from 26 s (39 atoms, 16 k-points) to 77 s (39 atoms, 40 k-points) on 4 vCPUs (AMD EPYC), summing to 4.1 min.", "r²SCAN relaxation in a fixed cell, 4 runs (cell with vacuum): from 58 s (78 atoms, 6 k-points, 10 steps) to 2.9 min (117 atoms, 6 k-points, 14 steps) on 16 vCPUs (AMD EPYC), summing to 7.1 min.", "r²SCAN single point with band energies, 2 runs (117 atoms, 8 k-points, cell with vacuum): 2.3 min (bands at 10 k-points) and 2.4 min (bands at 14 k-points) on 16 vCPUs (AMD EPYC).", "r²SCAN single point with band energies, 2 runs (39 atoms, bands at 1 k-point): 21 s (12 k-points) and 26 s (16 k-points) on 4 vCPUs (AMD EPYC).", "HSE06 single point with band energies (39 atoms, 12 k-points, bands at 3 k-points): 68 s on 16 vCPUs (AMD EPYC).", "HSE06 single point (78 atoms, 2 k-points, cell with vacuum): 68 s on 16 vCPUs (AMD EPYC).", "Together these used 19 vCPU-hours.", "These runs were for 4 cuts of its faces together."]}}